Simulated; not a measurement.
{"formula": "Ba2Zn3Ga4Sn", "space_group": "P-4m2", "property": "relaxed structure and formation energy", "method": {"name": "r²SCAN", "program": "dft", "known_error": "On alloys and other crystals with few anions or none in our tests, it missed measured formation enthalpies by 0.05 eV per atom and volumes by 1.5% on average. Its competing phases and elements may have used any of our builds. Put on one zero, their energies agreed within 0.13 meV per atom in nine of ten, but about one magnetic run in fifty ended in another state."}, "notes": ["A learned potential took the relaxation's first steps, and DFT finished it. No distortion of lower symmetry was looked for, except any that an order of spins or orbitals brings, so the crystal may be unstable against one.", "The values with spin–orbit coupling rest on a further run, with no atom moved. All the others leave it out.", "The hull is built from a list of measured and predicted phases of these elements, in the same method. Most of those were relaxed by a learned potential and then loosely by DFT, which in a few left the potential's cell as it was.", "The states at the Fermi level are averaged over about 0.1 eV.", "A label such as Zn1 counts that element's sites, in the structure's order.", "Our list of phases has no other structure of this formula, so none was compared.", "r²SCAN puts grey tin, the reference for Sn, about 0.1 eV per atom too far below white tin, the metal (against the real difference in Mehl et al., arXiv:2010.07168). So a metal's formation energy can be about 0.1 eV too high for each Sn atom, as our fit to measured intermetallics also finds, with a wide scatter. That changes its energy above the hull only where elemental Sn is a competing phase."], "values": {"formation_energy_eV_per_atom": -0.406, "energy_above_hull_meV_per_atom": 64, "cohesive_energy_eV_per_atom": 2.72, "band_gap_eV": 0.0, "states_at_fermi_level_per_eV_per_atom": 0.38, "unenhanced_sommerfeld_coefficient_mJ_per_K2_per_mol_of_atoms": 0.89, "density_g_per_cm3": 6.3, "volume_Å3_per_atom": 22.9, "magnetic_order": "none", "formation_energy_with_spin_orbit_eV_per_atom": -0.406, "band_gap_with_spin_orbit_eV": 0.0, "states_at_fermi_level_with_spin_orbit_per_eV_per_atom": 0.38, "dimensions_of_bonding": 3, "is_polar": false, "nearest_neighbours_Å": {"Zn–Ga": 2.61, "Ga–Sn": 2.78, "Ba–Ga": 3.44}, "neighbours": {"Ba": "8 Ga (4 at 3.44 and 4 at 3.53 Å), 6 Zn (4 at 3.48 and 2 at 3.65 Å) and 2 Sn at 3.65 Å", "Zn1": "4 Ga at 2.78 Å, 4 Sn at 3.20 Å and 4 Ba at 3.65 Å [distorted cuboctahedron]", "Zn2": "5 Ga (1 at 2.61 and 4 at 2.64 Å) and 4 Ba at 3.48 Å", "Ga1 and Ga2": "4 Zn at 2.64 Å, 4 Ga at 3.20 Å and 4 Ba at 3.53 Å", "Ga3": "3 Zn (1 at 2.61 and 2 at 2.78 Å), 2 Sn at 2.78 Å and 4 Ba at 3.44 Å", "Sn": "4 Ga at 2.78 Å, 4 Zn at 3.20 Å and 4 Ba at 3.65 Å [distorted cuboctahedron]"}, "lowest_mixture_of_other_formulas": [{"formula": "BaGa4", "space_group": "I4/mmm", "share_of_atoms": 0.5, "formation_energy_eV_per_atom": -0.509, "structure_is_from": "the Materials Project"}, {"formula": "BaZn13", "space_group": "Fm-3c", "share_of_atoms": 0.255, "formation_energy_eV_per_atom": -0.216, "structure_is_from": "the Materials Project"}, {"formula": "Ba3Zn2Sn4", "space_group": "C2/m", "share_of_atoms": 0.164, "formation_energy_eV_per_atom": -0.663, "structure_is_from": "OQMD"}, {"formula": "BaZnSn", "space_group": "P6_3/mmc", "share_of_atoms": 0.082, "formation_energy_eV_per_atom": -0.636, "structure_is_from": "the Materials Project"}], "energy_above_that_mixture_meV_per_atom": 64}, "structure": {"cell": {"a": 4.53, "c": 11.158}, "sites": [["Ba", "2g", 0, 0.5, 0.257], ["Zn", "1a", 0, 0, 0], ["Zn", "2g", 0, 0.5, 0.6222], ["Ga", "1c", 0.5, 0.5, 0.5], ["Ga", "1d", 0, 0, 0.5], ["Ga", "2g", 0, 0.5, 0.8563], ["Sn", "1b", 0.5, 0.5, 0]], "relaxed_in": "r²SCAN", "before_relaxation": {"source": "a calculated one from the Alexandria database", "space_group": "P-4m2", "cell": {"a": 4.599, "c": 11.207}, "sites": [["Ba", "2g", 0, 0.5, 0.2564], ["Zn", "1a", 0, 0, 0], ["Zn", "2g", 0, 0.5, 0.6221], ["Ga", "1c", 0.5, 0.5, 0.5], ["Ga", "1d", 0, 0, 0.5], ["Ga", "2g", 0, 0.5, 0.8558], ["Sn", "1b", 0.5, 0.5, 0]]}}, "notes_on_the_results": {"notes": ["The formation energy is relative to bcc Ba, hcp Zn, α-Ga and grey Sn.", "No lower state came from starting with parallel spins."]}, "run_times": {"relaxation_and_ground_state": ["The learned potential PET-MAD, first guess at the structure, which DFT may not use (10 atoms): 11 s on 4 vCPUs (Intel Xeon).", "r²SCAN single point, 5 runs (10 atoms): from 12 s (144 k-points, light settings) to 25 s (384 k-points) on 4 vCPUs (AMD EPYC), summing to 96 s.", "r²SCAN relaxation, 2 runs (10 atoms): 13 s (192 k-points, 4 steps) and 17 s (384 k-points, 5 steps) on 16 vCPUs (AMD EPYC).", "r²SCAN single point with band energies (10 atoms, 196 k-points, bands at 121 k-points): 16 s on 16 vCPUs (AMD EPYC).", "r²SCAN single point with density of states (10 atoms, 147 k-points, 1,176-point k-mesh for the density of states): 11 s on 16 vCPUs (AMD EPYC).", "r²SCAN+SOC single point with density of states (10 atoms, 147 k-points, 1,176-point k-mesh for the density of states): 57 s on 16 vCPUs (AMD EPYC).", "Together these used 38 vCPU-minutes."]}}